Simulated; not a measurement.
{"formula": "SrPt2Al3", "space_group": "C2/m", "property": "plasma frequency and Fermi velocity", "method": {"name": "r²SCAN", "program": "The DFT code and BoltzTraP2 26.3.1", "known_error": "In our tests on 28 metals, its plasma frequencies missed the measured ones by 13% in the median and were mostly too high, most of all in the magnets Fe and FeSn, at 1.7 and 2.6 times the measured."}, "notes": ["BoltzTraP2 interpolated the bands from 1796 irreducible k-points. The sums over the Fermi surface are at 300 K, without spin–orbit coupling. The plasma frequency is Drude's, unscreened. All electrons are taken to have one mean free path λ, which isn't calculated. Correlations that make electrons heavier are left out."], "structure": {"cell": {"a": 14.794, "b": 4.249, "c": 8.272, "beta": 112.18}, "sites": [["Sr", "4i", 0.1501, 0, 0.0793], ["Pt", "4i", 0.166, 0, 0.6244], ["Pt", "4i", 0.4844, 0, 0.8245], ["Al", "4i", 0.0192, 0, 0.3451], ["Al", "4i", 0.3225, 0, 0.5617], ["Al", "4i", 0.3871, 0, 0.288]], "relaxed_in": "r²SCAN", "starting_structure": "a calculated one from the Alexandria database"}, "values": {"plasma_frequency_eV": 3.84, "rms_fermi_velocity_1e5_m_per_s": 5.23, "resistivity_times_mean_free_path_1e-16_ohm_m2": 18.8, "lowest_plasma_frequency_eV": 2.82, "highest_plasma_frequency_eV": 4.94, "resistivity_times_mean_free_path_along_best_axis_1e-16_ohm_m2": 12.1, "resistivity_times_mean_free_path_along_worst_axis_1e-16_ohm_m2": 32.1}, "ground_state": {"method": "r²SCAN", "program": "dft", "energy_above_hull_meV_per_atom": 51, "magnetic_order": "none"}, "notes_on_the_results": {"notes": ["The plasma frequency is 4.94 eV along b, 3.44 at 7° from a and 2.82 at 7° from the normal to the ab plane, with a root mean square of 3.84. On their own k-mesh, these sums have 0.41 states per eV and atom at the Fermi level.", "The resistivity times λ is 12.1 × 10⁻¹⁶ Ω m² along b, 21.7 along a and 32.1 normal to the ab plane, with a harmonic mean of 18.8.", "The remaining notes are on the crystal's structure and ground state.", "Another structure of this formula, one from Alexandria in space group C2/m too but with its atoms arranged differently, lies 8 meV per atom below the crystal."]}, "run_times": {"this_property": ["r²SCAN single point with band energies, 8 runs (12 atoms, 200 k-points): from 13 s (bands at 112 k-points) to 36 s (bands at 898 k-points) on 16 vCPUs (Intel Xeon), summing to 3.2 min.", "BoltzTraP2, band interpolation and Boltzmann transport, 4 runs (12 atoms, 8 bands): from 3 s (112 irreducible k-points) to 18 s (1,796 irreducible k-points) on 4 vCPUs (AMD EPYC), summing to 31 s.", "Together these used 54 vCPU-minutes."]}}